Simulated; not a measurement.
{"defect": "a vacancy of O", "place": "3.8 Å from the electrode's outer plane at interface 2, in the amorphous SiO₂", "stack": "amorphous SiO₂ between W(110) electrodes with 1.8 more O per nm²", "series": ["A vacancy of O, in a stack of amorphous SiO₂ between W(110) electrodes with 1.8 more O per nm², by its depth"], "model": "The clean cell has 210 atoms and an area of 114 Å², with sides of 10.4 and 11.0 Å. It repeats the electrode and the oxide with no vacuum, so it's a shorted capacitor with two interfaces, whose outer planes of metal are 19.6 Å apart. The electrode is 5 atomic planes of bcc W(110). It has r²SCAN's lattice. The oxide has 2 O atoms beyond its formula for each interface. The learned potential PET-MAD melted the oxide and cooled it over 19 ps to its bulk's density, with springs that kept the electrode whole, the silica fully bonded and the layers from mixing. r²SCAN took the lowest of 2 such stacks, tried 28 local disturbances on it (none of the last round lowered it by over 0.06 eV), and relaxed its atoms and period. It is one model, and a real interface has many structures. A barrier comes from a straight line through the oxide's inner potentials, extended towards the metal, though in a glass they can bend. ", "method": "Plane-wave PAW DFT, with waves that fade out about a cutoff of 510 eV and end at 561, a shifted 2×2×1 k-mesh and 0.2 eV of Gaussian smearing, extrapolated to none. The meta-GGA r²SCAN and the screened hybrid HSE06 each relaxed all the atoms, and the meta-GGA LAK is a single point on r²SCAN's structures. Each functional's last run had a search for lower electronic states, and a free spin unless a note says otherwise. A hybrid gives the oxide the widest gap of these, and is the least suited to the metal. The learned potential PET-MAD relaxed 15 starts at this site. r²SCAN relaxed 4 of the resulting forms and the unrelaxed site, and then the lowest with its ions moved as for a higher and a lower charge. HSE06 began from r²SCAN's lowest, from any near rival of another charge, from the unrelaxed site, and with those moves if a level lay near the Fermi level. Before r²SCAN's lowest form was chosen, another learned potential relaxed 64 distortions of the best so far, which gave no new form to try. The lattice is the clean stack's. Every formation energy includes r²SCAN's step to a 4×4×1 mesh, which is +0.01 eV. The oxide's band edges are its bulk's in the same functional, lined up by the potential at its inner atoms. A glass's lie in the tails of its bands. The cell is neutral, so any charge on the defect comes from the electrodes, whose Fermi level sets it. Every value is for this cell's 8.8 × 10¹³ defects per cm², with no correction to a lone defect. Inside the oxide that density favours smaller charges, lowers a positive defect's levels and raises a negative one's. No value has vibrations or temperature.", "known_errors": "Against 10 measured barriers for electrons, in stacks with stoichiometric interfaces, HSE06 was 1.34 eV off on average (42% of their size), mostly too low. That failed our check, as it did no better between like cases than predicting no change. Against 8 measured barriers for electrons, in stacks with oxidised interfaces, HSE06 was 0.80 eV off on average (25% of their size), mostly too low. That failed our check, as it did no better between like cases than predicting no change. A defect's shift of the barrier had the measured sign in 9 of 9 cases in HSE06, as a median over sites, though 7 of those medians were under 0.1 eV. No formation energy or size of a shift was checked. Where this model's barriers differ from a real gate's, a defect inside the oxide can take another charge there, and its energy differs by about its charge times that. In r²SCAN, doubling the cell's area (at one k-point) lowered the formation energies of charged defects inside the oxide by 0.07 to 0.21 eV in HfO₂ (four cases, averaging 3.5% of their mean size) and by 0.4 to 0.5 eV in SiO₂ (three, 23%). It moved two in amorphous Al₂O₃ by −0.1 and +0.7 eV, the second of which had rebuilt the small cell's glass, and two at an interface by up to 0.06 eV. A harder search, from other random starts, agreed within 0.02 eV in 22 of 23 sampled cases, and lowered one O vacancy in a glass by 1.4 eV (23%). Both used only PET-MAD. Further starts from another learned potential lowered 5 of 50 cases by over 0.1 eV, by a median of 0.4 eV (19%) and up to 4.8, and the method says whether this case had those. No search annealed, so a lower form can still be missed, above all in a glass.", "notes": ["In HSE06 the bonding also changed over 5 Å from the defect (W71–O155), which is particular to this model, and the bands' shifts include that dipole."], "conventions": "A formation energy exchanges atoms with O₂ molecules. Edges and peaks count from the Fermi level, and the near atoms' places from the defect, with z rising through the oxide from interface 1 to 2. The barrier runs from the Fermi level to the oxide's conduction edge, and HSE06's is for its own relaxed stack. The bands' shift fades towards a far electrode because the two are shorted. The barrier's shift follows that of the bands back to the nearer interface, and a positive one raises the electrode's effective work function. A peak is one in the density of Kohn–Sham states on the oxide's atoms near the defect, between −5 and +2.8 eV, and isn't a charge transition level. An orbital of both spins that lay wholly on those atoms would count as two states. The energy of moving this site's O atom elsewhere is the vacancy's formation energy plus that of the O in its new place, in a separate cell with r²SCAN's structure, so the two don't interact. A negative scavenging energy means that the electrode's interior would take it. An O that is added at the interface often takes another's site and pushes that one along it or into the oxide, so its energy depends on this model's structure.", "the_site_in_the_clean_stack_in_r²SCAN": [{"atom": "O188", "bonds_angstrom": ["Si 1.62", "Si 1.66"], "bader_charge": -1.68}], "formation_energy_eV": {"HSE06": 5.46, "LAK": 5.54, "r²SCAN": 5.61}, "scavenging_energies_eV": {"between the electrode's inner atoms": {"HSE06": 6.33, "LAK": 6.24, "r²SCAN": 6.02}}, "moving_its_O_to_the_nearer_interface_eV": {"HSE06": 1.66, "LAK": 1.48, "r²SCAN": 1.49}, "electron_barrier_of_the_clean_interface_eV": {"HSE06": 2.84, "LAK": 2.33, "r²SCAN": 2.57}, "shift_of_that_barrier_eV": {"HSE06": 0.01, "LAK": -0.01, "r²SCAN": -0.01}, "agreement_of_the_functionals": {"formation_energy": "the same sign in all, with a spread of 0.15 eV, or 3% of its mean size", "shift_of_the_barrier": "within 0.02 eV of zero in all, with a spread of 0.02 eV"}, "relaxed_structure": {"HSE06": {"bonds_angstrom": {"Si129": {"O100": 1.63, "O130": 1.65, "O152": 1.66, "Si148": 2.5}, "Si148": {"O123": 1.69, "O193": 1.79, "Si129": 2.5, "W13": 2.66}}, "distances_across_the_vacancy_angstrom": {"Si129–Si148": {"now": 2.5, "clean": 2.98}}, "new_bonds_between_host_atoms_angstrom": {"Si129–Si148": 2.5}, "broken_bonds_angstrom": {"W71–O155": 2.98}, "largest_move_of_a_host_atom_angstrom": {"within 5 Å": 0.36, "beyond": 0.41}, "near_atoms_angstrom": {"Si129": [-0.9, -0.16, -0.99], "Si148": [-0.44, -0.24, 1.47], "O100": [-0.23, -1.39, -1.83], "O130": [-0.81, 1.1, -2.05], "O123": [-1.89, 0.6, 1.7], "O152": [-2.53, -0.37, -0.82], "O193": [-1.02, -1.93, 1.58], "O171": [1.13, 3.04, -0.32], "O125": [0.17, -3.41, -0.25], "Si198": [-0.01, -2.98, -1.79], "Si162": [-0.27, -3.37, 1.28], "Si176": [-1.78, 2.37, -2.31], "O86": [3.75, -0.3, 0.05], "Si167": [-3.69, 0.76, -0.84], "O209": [1.81, 2.63, 2.18], "W13": [0.71, 0.14, 3.84], "O140": [-3.06, 2.16, -1.33]}}, "r²SCAN": {"bonds_angstrom": {"Si129": {"O100": 1.63, "O130": 1.65, "O152": 1.66, "Si148": 2.51}, "Si148": {"O123": 1.69, "O193": 1.8, "Si129": 2.51, "W13": 2.68}}, "distances_across_the_vacancy_angstrom": {"Si129–Si148": {"now": 2.51, "clean": 2.98}}, "new_bonds_between_host_atoms_angstrom": {"Si129–Si148": 2.51}, "largest_move_of_a_host_atom_angstrom": {"within 5 Å": 0.33, "beyond": 0.16}}}, "other_minima_without_the_electronic_search": {"r²SCAN": [{"eV_higher": 0.2}, {"eV_higher": 0.27}]}, "electrons": {"HSE06": {"oxide_edges_nearest_the_defect_in_the_clean_stack_eV": {"valence": -4.64, "conduction": 2.83}, "those_edges_as_the_layer_of_defects_shifts_them_eV": {"valence": -4.63, "conduction": 2.84}, "peaks_that_it_adds_in_that_gap": [{"eV": -4.08, "state": "filled", "states_on_the_near_atoms": 1.4, "mostly_on": ["Si148", "Si129", "O123", "O193"]}], "bader_electrons_gained_by_the_electrode": 0.07, "bader_charges": {"Si129": 2.38, "Si148": 1.37}, "their_changes_from_the_clean_stack": {"Si129": -0.95, "Si148": -0.68}, "spin_on_the_near_atoms_muB": 0.0, "shift_of_the_oxide's_bands_eV_by_distance_from_that_interface": {"4 Å": 0.0, "8 Å": 0.02, "10 Å": 0.03, "13 Å": 0.04, "16 Å": 0.04}}, "LAK": {"oxide_edges_nearest_the_defect_in_the_clean_stack_eV": {"valence": -3.89, "conduction": 2.33}, "those_edges_as_the_layer_of_defects_shifts_them_eV": {"valence": -3.9, "conduction": 2.32}, "peaks_that_it_adds_in_that_gap": [{"eV": -3.58, "state": "filled", "states_on_the_near_atoms": 1.3, "mostly_on": ["Si148", "Si129", "O123", "O193"]}], "bader_electrons_gained_by_the_electrode": 0.03, "bader_charges": {"Si129": 2.4, "Si148": 1.35}, "their_changes_from_the_clean_stack": {"Si129": -0.98, "Si148": -0.69}, "spin_on_the_near_atoms_muB": 0.0, "shift_of_the_oxide's_bands_eV_by_distance_from_that_interface": {"4 Å": -0.01, "8 Å": 0.0, "10 Å": 0.01, "13 Å": 0.01, "16 Å": 0.01}}, "r²SCAN": {"oxide_edges_nearest_the_defect_in_the_clean_stack_eV": {"valence": -3.8, "conduction": 2.56}, "those_edges_as_the_layer_of_defects_shifts_them_eV": {"valence": -3.81, "conduction": 2.55}, "peaks_that_it_adds_in_that_gap": [{"eV": -3.49, "state": "filled", "states_on_the_near_atoms": 1.3, "mostly_on": ["Si148", "Si129", "O123", "O193"]}], "bader_electrons_gained_by_the_electrode": 0.03, "bader_charges": {"Si129": 2.39, "Si148": 1.37}, "their_changes_from_the_clean_stack": {"Si129": -0.96, "Si148": -0.69}, "spin_on_the_near_atoms_muB": 0.0, "shift_of_the_oxide's_bands_eV_by_distance_from_that_interface": {"4 Å": -0.01, "8 Å": -0.01, "10 Å": 0.01, "13 Å": 0.01, "16 Å": 0.01}}}, "run_times": ["search of the defect's forms with the learned potential PET-MAD, 3 runs (209 to 211 atoms): 148 to 219 s each on 16 vCPUs (Intel Xeon).", "relaxation with r²SCAN, 19 runs (210 to 211 atoms): 64 to 659 s each on 16 vCPUs (AMD EPYC, Intel Xeon).", "single point with r²SCAN, 8 runs (209 to 211 atoms): 150 to 846 s each on 32 vCPUs (AMD EPYC, AMD EPYC 9755, Intel Xeon).", "relaxation with r²SCAN, 7 runs (209 atoms): 294 to 969 s each on 32 vCPUs (AMD EPYC, AMD EPYC 9755, Intel Xeon).", "relaxations with a learned potential, and not DFT, 3 runs (209 to 211 atoms): 5 to 12 s each on one shared H100.", "single point with HSE06, 4 runs (210 to 211 atoms): 118 to 147 s each on one H200.", "relaxation with HSE06 (210 atoms): 37 s on one H200.", "relaxation with HSE06, 2 runs (209 atoms): 1,275 to 2,498 s each on 60 vCPUs (AMD EPYC).", "single point with HSE06 (209 atoms): 157 s on one H100.", "relaxation with HSE06 (210 atoms): 50 s on one H100.", "single point with LAK, 4 runs (209 to 211 atoms): 445 to 1,178 s each on 32 vCPUs (AMD EPYC, AMD EPYC 9755).", "survey of an interstitial's places with the learned potential PET-MAD, 2 runs (211 atoms): 128 to 129 s each on 16 vCPUs (Intel Xeon).", "single point with PBEsol, 3 runs (210 to 211 atoms): 182 to 268 s each on 32 vCPUs (AMD EPYC)."]}